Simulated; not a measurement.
{"material": "amorphous ZrO₂", "defect": "Ta in place of Zr", "method": "These results are calculated by density functional theory, in the hybrid HSE06 unless a key names another functional. The film is modelled by 6 periodic cells, with no surface, which were chosen from 12 for a low energy and a wide gap. First the learned potential PET-MAD-S 1.6 quenched them from the melt at about 70 K/ps, with springs to keep hot anions from pairing. r²SCAN then aged each by keeping whichever of over 100 local disturbances lowered it, and r²SCAN+rVV10 relaxed it to zero stress. Plain r²SCAN then relaxed its atoms once more. Each site is a random Zr atom of a cell. The film only relaxes about the defect, and isn't melted or annealed with it, so an impurity that was there during growth may be bonded otherwise. Our plane-wave PAW DFT code relaxed each charge at fixed volume and spin, first in r²SCAN (500 eV) from distorted starts and from the neighbouring charges' structures, and then in HSE06 (450 eV) from the best of those, at Γ. Spin–orbit coupling and zero-point motion are left out. Charged cells have Kumagai and Oba's correction, and vertical levels that of Gake et al., both in our own code, with the film's dielectric constants from perturbation theory in r²SCAN, at Γ in one to three of its cells.", "known_error": "In our tests, mostly on vacancies, H and main-group guests in oxides and nitrides, a site's thermodynamic level in HSE06 moved by 0.05 eV in VASP at the same structures (root mean square), by 0.2 in a cell four times as large, and by 0.2 with 60% more starts, which moved a mean of six sites by 0.1. Most hardly moved, and a few by 1 eV or more. Those starts moved HSE06's vertical levels by 0.4 eV, and formation energies in both HSE06 and r²SCAN by 0.2, apart from two sites in Si₃N₄. Where we compared them, HSE06's gaps of such cells lay from about 1.5 eV under measured ones (SiO₂ and AlN) to about 1 over (Nb₂O₅), so whether a level near an edge is in a real film's gap isn't settled.", "check_against_measurements": "In HSE06, eleven vertical levels in amorphous oxides were 0.9 eV from measured absorption, photoemission and detrapping energies (root mean square), which misses our bar of 0.6, though an absorption also has the attraction that these leave out. The error in a change was 1.2 eV, against 2.1 for predicting none. HSE06's thermodynamic levels in two silicate glasses failed against redox potentials in melts: under 80% of pairs were in order, and changes were worse than predicting none. A melt compensates each charge and these cells don't, and the errors follow the defect's charge, by about 1 eV for each unit.", "definitions": "A level is the Fermi level at which two relaxed charges are equal in energy, whatever barrier lies between them. A vertical level keeps the atoms of its first charge, and has no attraction between electron and hole. Each method's edges are its own highest filled and lowest empty levels of the same cell with nothing added. They can be tail states, and they and the film's own traps can lie on the miscoordinated atoms that a fast quench leaves. U is the level at which a charge gains an electron less that at which it loses one. It is given only at sites where every carrier is on or beside the defect, and the spin on the Ta changes in both steps with no bond between anions made or broken, so its mean needn't be the difference of the mean levels. A carrier counts as spread if under about half of it lies in a sphere of 15 atoms' volume. So small a cell can't hold a shallow, hydrogen-like state. A state with no unpaired electron is spin-restricted. Each method has its own state of each charge, which is the lowest that it found, except that one with a spread carrier has to be 0.7 eV lower to count, and one with a carrier trapped elsewhere 0.5 eV. Charges that weren't tried can be lower, as the film itself can trap further carriers. A bond is any contact within 0.45 Å of the covalent radii's sum that no third atom bridges at over 80°. Formation energies have the Fermi level at the method's own valence edge, and exchange atoms with bcc Ta and ω-Zr. They leave out what the glass itself gained, where undoing the defect shows a gain. If the Ta held all the change, its formal valence would be the charge plus 4. An atom's spin or share is that in its Voronoi cell.", "charges_tried": ["+1", "0", "−1"], "site": "3 of 6", "place_angstrom": [2.62, 10.86, 4.73], "bonds_of_the_Zr_that_was_there_in_r2scan": "O at 1.88, O at 2.11, O at 2.14, O at 2.19, O at 2.24, O at 2.29, O at 2.49 Å", "the_host_cells_atoms_by_number_of_bonds_in_r2scan": {"O": {"2": 2, "3": 44, "4": 26}, "Zr": {"5": 1, "6": 14, "7": 17, "8": 4}}, "structure_before_relaxing_made_from_the_r2scan_host": {"lattice_angstrom": [[10.934, -0.122, 0.162], [-0.114, 11.28, 0.072], [0.161, 0.07, 10.862]], "positions_angstrom": {"O1": [3.13, 9.31, 3.2], "O2": [2.6, 5.38, 9.8], "O3": [5.47, 4.79, 5.38], "O4": [10.8, 6.61, 10.31], "O5": [4.55, 7.03, 3.26], "O6": [2.62, 10.76, 8.12], "O7": [4.6, 0.75, 9.43], "O8": [3.43, 4.46, 2.07], "O9": [6.38, 7.21, 7.99], "O10": [10.29, 1.44, 11.53], "O11": [7.09, 6.42, 3.68], "O12": [6.81, 1.28, 4.74], "O13": [9.45, -0.11, 6.65], "O14": [0.7, 9.49, 3.93], "O15": [7.52, 9.7, 7.96], "O16": [8.4, 7.69, 9.93], "O17": [2.09, 2.19, 8.44], "O18": [2.09, 0.56, 2.9], "O19": [9.95, 2.79, 7.47], "O20": [8.09, 10.7, 4.19], "O21": [4.83, 9.09, 8.9], "O22": [7.8, 10.85, 10.19], "O23": [1.36, 7.56, 6.01], "O24": [4.35, 2.72, 0.36], "O25": [3.5, 4.63, 7.32], "O26": [9.49, 7.07, 3.08], "O27": [10.01, 9.75, 10.71], "O28": [7.24, 2.45, 10.12], "O29": [2.85, 8.97, 0.73], "O30": [9.56, 6.37, 6.43], "O31": [8.59, 5.69, 1.14], "O32": [11.3, 3.45, 9.98], "O33": [6.01, 9.33, 2.89], "O34": [0.92, 5.54, 1.14], "O35": [10.4, 11.09, 2.65], "O36": [4.42, 11.37, 4.52], "O37": [10.81, 5.21, 4.39], "O38": [1.76, 3.09, 3.58], "O39": [4.76, 0.81, 1.92], "O40": [8.69, 3.93, 5.16], "O41": [4.44, 7.04, 6.27], "O42": [0.84, 10.7, 6.16], "O43": [-0.87, 3.77, 2.12], "O44": [10.79, 1.36, 4.8], "O45": [3.03, 5.32, 4.55], "O46": [4.48, 3.01, 3.83], "O47": [6.97, 3.86, 3.37], "O48": [7.43, 1.69, 7.17], "O49": [7.08, 4.29, 7.31], "O50": [3.61, 6.7, 0.73], "O51": [1.58, 7.08, 3.39], "O52": [0.49, 8.33, 1.2], "O53": [8.52, -2.15, 1.88], "O54": [2.6, 1.38, 5.91], "O55": [9.32, 8.7, 5.12], "O56": [7.27, 0.68, 1.59], "O57": [3.28, 9.25, 5.98], "O58": [-0.09, 0.63, 8.6], "O59": [2.0, -0.06, 10.96], "O60": [5.85, 5.12, 1.22], "O61": [8.75, 4.98, 9.45], "O62": [4.89, 2.57, 6.55], "O63": [2.16, 8.43, 9.18], "O64": [5.61, 5.13, 9.49], "O65": [1.75, 2.48, 11.95], "O66": [5.15, 10.12, 0.27], "O67": [11.18, 5.35, 8.0], "O68": [6.61, 9.12, 5.47], "O69": [5.36, 10.92, 7.0], "O70": [6.27, 7.72, 11.27], "O71": [10.48, 8.63, 8.12], "O72": [1.26, 3.57, 6.27], "Zr73": [6.75, 3.14, 5.47], "Zr74": [9.7, 6.71, 8.46], "Zr75": [10.09, 10.6, 4.74], "Zr76": [8.11, 3.04, 8.47], "Zr77": [9.52, 7.8, 0.93], "Zr78": [0.22, 1.96, 2.57], "Zr79": [1.01, 1.56, 10.16], "Zr80": [1.61, 5.07, 3.0], "Zr81": [6.15, 0.06, 3.25], "Zr82": [8.96, -0.27, 1.03], "Zr83": [0.53, 1.47, 6.7], "Zr84": [10.26, 4.59, 0.39], "Zr85": [1.49, 9.95, 1.99], "Zr86": [1.77, 4.26, 8.33], "Zr87": [3.31, 3.48, 5.48], "Zr88": [4.24, 4.82, 10.97], "Zr89": [5.41, 5.53, 7.36], "Zr90": [6.99, 5.89, -0.26], "Zr91": [7.69, 8.39, 3.82], "Zr92": [8.64, 5.02, 3.35], "Zr93": [4.13, 0.97, 7.46], "Zr94": [3.44, 10.21, 9.93], "Zr95": [5.26, 5.06, 3.3], "Zr96": [5.36, 8.72, 6.94], "Zr97": [4.59, 8.38, 1.72], "Zr98": [3.38, 2.28, 2.22], "Zr99": [1.96, 7.23, 10.82], "Zr100": [10.34, 4.45, 6.24], "Zr101": [7.32, 11.15, 6.26], "Zr102": [10.79, 7.36, 4.73], "Zr103": [9.37, 10.25, 8.75], "Zr104": [3.12, 7.51, 4.69], "Zr105": [1.57, 9.12, 7.35], "Zr106": [6.62, 9.15, 9.83], "Zr107": [5.93, 1.19, 10.98], "Ta108": [2.62, 10.86, 4.73]}}, "gap_in_hse06_ev": 5.15, "gap_in_r2scan_ev": 3.99, "levels": [{"charges": "+1/0", "above_valence_edge_in_hse06_ev": 4.24, "below_conduction_edge_in_hse06_ev": 0.91, "above_valence_edge_in_r2scan_ev": 3.47}, {"charges": "0/−1", "above_valence_edge_in_hse06_ev": 4.61, "below_conduction_edge_in_hse06_ev": 0.53, "above_valence_edge_in_r2scan_ev": 3.8}], "vertical_levels": [{"from_charge": "+1", "to_charge": "0", "above_valence_edge_in_hse06_ev": 5.1, "below_conduction_edge_in_hse06_ev": 0.05}, {"from_charge": "0", "to_charge": "+1", "above_valence_edge_in_hse06_ev": 3.24, "below_conduction_edge_in_hse06_ev": 1.91}, {"from_charge": "−1", "to_charge": "0", "above_valence_edge_in_hse06_ev": 3.68, "below_conduction_edge_in_hse06_ev": 1.46}], "u_by_charge_in_hse06_ev": {"0": 0.38}, "states_in_hse06": [{"charge": "+1", "unpaired_electrons": 0, "lowest_of_the_charges_tried_at_fermi_levels": "below 4.24 eV", "formation_energy_in_r2scan_ev": -0.89, "correction_included_in_hse06_ev": 0.07, "bonds_of_the_added_Ta": "O at 1.79, O at 1.98, O at 2.02, O at 2.09, O at 2.17, O at 2.23, O at 2.39 Å", "unpaired_electrons_tried_in_either_method": [0], "starts": {"HSE06": 1, "r²SCAN": 6}, "largest_force_ev_per_angstrom": 0.006}, {"charge": "0", "unpaired_electrons": 1, "carriers": "on or beside the defect", "lowest_of_the_charges_tried_at_fermi_levels": "above 4.24 eV and below 4.61 eV", "formation_energy_in_r2scan_ev": 2.58, "bonds_of_the_added_Ta": "O at 1.82, O at 2.11, O at 2.11, O at 2.17, O at 2.23, O at 2.25, O at 2.33 Å", "atoms_with_most_spin": [{"atom": "Ta108", "spin": 0.58}], "unpaired_electrons_tried_in_either_method": [1], "starts": {"HSE06": 1, "r²SCAN": 6}, "largest_force_ev_per_angstrom": 0.041}, {"charge": "−1", "unpaired_electrons": 0, "carriers": "on or beside the defect", "lowest_of_the_charges_tried_at_fermi_levels": "above 4.61 eV", "formation_energy_in_r2scan_ev": 6.38, "correction_included_in_hse06_ev": 0.06, "bonds_of_the_added_Ta": "O at 1.84, O at 2.14, O at 2.17, O at 2.18, O at 2.24, O at 2.28, O at 2.37 Å", "other_minima": [{"uncorrected_energy_over_this_in_hse06_ev": 0.19, "unpaired_electrons": 2}], "unpaired_electrons_tried_in_either_method": [0, 2], "starts": {"HSE06": 2, "r²SCAN": 10}, "largest_force_ev_per_angstrom": 0.013, "relaxed_positions_of_atoms_that_moved_over_0.15_angstrom": {"O1": [3.19, 9.14, 3.26], "O36": [4.27, 11.28, 4.37], "Zr85": [1.61, 10.05, 2.1], "Zr93": [4.08, 0.88, 7.31], "Ta108": [2.54, 10.71, 4.61]}}]}